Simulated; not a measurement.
{"formula": "Sc2In3Ga3", "space_group": "Pmmm", "property": "plasma frequency and Fermi velocity", "method": {"name": "r²SCAN", "program": "The DFT code and BoltzTraP2 26.3.1", "known_error": "In our tests on 28 metals, its plasma frequencies missed the measured ones by 13% in the median and were mostly too high, most of all in the magnets Fe and FeSn, at 1.7 and 2.6 times the measured."}, "notes": ["BoltzTraP2 interpolated the bands from 3968 irreducible k-points. The sums over the Fermi surface are at 300 K, without spin–orbit coupling. The plasma frequency is Drude's, unscreened. All electrons are taken to have one mean free path λ, which isn't calculated. Correlations that make electrons heavier are left out."], "values": {"plasma_frequency_eV": 5.83, "rms_fermi_velocity_1e5_m_per_s": 7.97, "resistivity_times_mean_free_path_1e-16_ohm_m2": 12.7, "lowest_plasma_frequency_eV": 5.54, "highest_plasma_frequency_eV": 6.22, "resistivity_times_mean_free_path_along_best_axis_1e-16_ohm_m2": 11.2, "resistivity_times_mean_free_path_along_worst_axis_1e-16_ohm_m2": 14.3}, "structure": {"cell": {"a": 4.224, "b": 4.314, "c": 8.725}, "sites": [["Sc", "2q", 0, 0, 0.261], ["In", "1b", 0.5, 0, 0], ["In", "1e", 0, 0.5, 0], ["In", "1g", 0, 0.5, 0.5], ["Ga", "1d", 0.5, 0, 0.5], ["Ga", "2t", 0.5, 0.5, 0.2582]], "relaxed_in": "r²SCAN", "starting_structure": "a calculated one from the Alexandria database"}, "ground_state": {"method": "r²SCAN", "program": "dft", "energy_above_hull_meV_per_atom": 39, "magnetic_order": "none"}, "notes_on_the_results": {"notes": ["The plasma frequency is 6.22 eV along a, 5.72 along b and 5.54 along c, with a root mean square of 5.83. On their own k-mesh, these sums have 0.41 states per eV and atom at the Fermi level.", "The resistivity times λ is 11.2 × 10⁻¹⁶ Ω m² along a, 13.0 along b and 14.3 along c, with a harmonic mean of 12.7."]}, "run_times": {"this_property": ["r²SCAN single point with band energies (8 atoms, 294 k-points, bands at 92 k-points): 18 s on 4 vCPUs (AMD EPYC).", "r²SCAN single point with band energies, 9 runs (8 atoms, 294 k-points): from 9 s (bands at 230 k-points) to 35 s (bands at 1,984 k-points) on 16 vCPUs (AMD EPYC), summing to 2.4 min.", "BoltzTraP2, band interpolation and Boltzmann transport, 4 runs (8 atoms): from 7 s (4 bands, 92 irreducible k-points) to 21 s (5 bands, 1,512 irreducible k-points) on 4 vCPUs (AMD EPYC), summing to 51 s.", "BoltzTraP2, band interpolation and Boltzmann transport (8 atoms, 5 bands, 3,968 irreducible k-points): 78 s on 32 vCPUs (AMD EPYC).", "Together these used 85 vCPU-minutes."]}}